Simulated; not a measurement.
{"formula": "CaHf2Rh3", "space_group": "P4/mmm", "property": "surface energy and work function", "of": {"face": "(0 0 1)", "termination": "half a plane of Ca, with Rh at 2.14 Å beneath it as cut"}, "method": {"name": "r²SCAN on a slab", "program": "dft", "known_error": "In our r²SCAN tests, work functions were 0.2 eV too low on average and up to 0.7 (37 faces of 16 crystals), and five elements' mean surface energies within 21% of measurement; compounds' are untested."}, "notes": ["The surface stress is rough: in our test on one face of a metal, it went from 0.8 to 1.9 N/m with the mesh and the thickness.", "The cut leaves half of one plane on each side, and a face that ends in a whole plane can have very different values.", "The cut breaks 38.0 Ca–Rh (3.14 Å) and 19.0 Ca–Ca (3.24 Å) bonds per nm², for the two new faces together.", "The slab is bare and stoichiometric. A learned potential (PET-OMat) chose its cut and starting positions, from which r²SCAN relaxed it. A reconstruction may have been missed, and no other thickness was tried.", "The values leave out spin–orbit coupling."], "values": {"surface_energy_J_per_m2": 0.97, "work_function_eV": 2.03, "tensile_surface_stress_averaged_over_directions_N_per_m": 1.8, "outer_atoms_move_out_from_slab_middle_A": {"Ca": -0.28}}, "structure": {"cell": {"a": 3.243, "c": 10.481}, "sites": [["Ca", "1a", 0, 0, 0], ["Hf", "2g", 0, 0, 0.3387], ["Rh", "1d", 0.5, 0.5, 0.5], ["Rh", "2h", 0.5, 0.5, 0.2042]], "relaxed_in": "r²SCAN", "starting_structure": "a calculated one from the Open Quantum Materials Database", "slab": {"atoms": 12, "thickness_A": 10.5, "surface_cell": {"a": 4.59, "b": 4.59, "gamma": 90.0}}}, "ground_state": {"method": "r²SCAN", "program": "dft", "energy_above_hull_meV_per_atom": 0, "magnetic_order": "none"}, "run_times": {"this_property": ["The learned potential PET-OMat, first guess at the structure, which DFT may not use (6 atoms): 6 s on 4 vCPUs (AMD EPYC).", "The learned potential PET-OMat, screening and relaxations of candidate slabs, 3 runs (at most 112 atoms): from 48 s (1 face) to 3.0 min (14 faces) on 16 vCPUs, summing to 4.8 min.", "r²SCAN relaxation in a fixed cell, 6 runs (cell with vacuum): from 13 s (12 atoms, 64 k-points, 4 steps) to 5.8 min (60 atoms, 24 k-points, 5 steps) on 16 vCPUs (Intel Xeon), summing to 20 min.", "r²SCAN single point, 3 runs: from 74 s (12 atoms, 144 k-points, cell with vacuum) to 95 s (6 atoms, 1,785 k-points) on 4 vCPUs (Intel Xeon), summing to 4.1 min.", "r²SCAN single point, 8 runs: from 23 s (12 atoms, 1,008 k-points) to 5.0 min (60 atoms, 45 k-points, cell with vacuum) on 16 vCPUs, summing to 17 min.", "Together these used 11 vCPU-hours.", "These runs were for 6 cuts of its faces together."]}}